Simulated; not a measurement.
{"formula": "BaNb2Xe5F22", "space_group": "Fmmm", "property": "large polarons", "method": {"name": "r²SCAN, by Fröhlich's model and Feynman's solution of it, from the band masses, the Born charges and the vibrations at Γ", "program": "dft", "known_error": "In our tests on six simple semiconductors and halides, the electrons' coupling lay within 20% of the value that follows from measurements in five (listed by Devreese, arXiv:cond-mat/0004497) and was half of it in CuCl (whose measured phonon we took from memory), and holes, edges of d or f bands and compounds of Pb, Bi or Po weren't tested."}, "notes": ["Spin–orbit coupling is left out. Where an edge is made of the levels of Xe, other than s levels, it can change that carrier's mass severalfold, and the other values change with the mass.", "Masses are in electron masses, at the polar phonons' energy from each band edge, and α is the Fröhlich coupling. The model leaves out short-range forces, which can trap a carrier whatever its α.", "Here k is in the reciprocal vectors of the cell that is given.", "The remaining notes are on the crystal's structure and ground state.", "The gap of a halide in r²SCAN is typically 25 to 35% too narrow, by our tests."], "caution": "Some of these results are doubtful; see the notes after them.", "values": {"electron_frohlich_coupling": null, "electron_polaron_binding_meV": null, "electron_polaron_mass_m_e": null, "hole_frohlich_coupling": null, "hole_polaron_binding_meV": null, "hole_polaron_mass_m_e": null, "mean_longitudinal_polar_phonon_meV": null}, "structure": {"cell": {"a": 12.28, "b": 13.81, "c": 13.705}, "sites": [["Ba", "4a", 0, 0, 0], ["Nb", "8d", 0.25, 0, 0.25], ["Xe", "4b", 0, 0, 0.5], ["Xe", "8c", 0, 0.25, 0.25], ["Xe", "8e", 0.25, 0.25, 0], ["F", "8h", 0, 0.3547, 0], ["F", "16m", 0, 0.1786, 0.1216], ["F", "16n", 0.1234, 0, 0.1683], ["F", "16o", 0.185, 0.1161, 0], ["F", "32p", 0.1845, 0.0973, 0.3283]], "relaxed_in": "r²SCAN", "starting_structure": "a calculated one from the Materials Project"}, "ground_state": {"method": "r²SCAN", "program": "dft", "energy_above_hull_meV_per_atom": 0, "magnetic_order": "none"}, "notes_on_the_results": {"notes": ["A polar vibration is so soft that the coupling depends on small errors in the forces. The lowest polar one lies at 16 cm⁻¹, and its kinetic energy is 71% Xe and 25% F. Adding (2.5 meV)² to the square of each vibration's energy changes the coupling by more than our limit of 8%.", "ε∞ is 2.33 and ε₀ is 6.41, and 1/ε∞ − 1/ε₀, as a mean over directions, is 0.272. The longitudinal polar modes that screen most lie between 7 and 82 meV. One mean stands for them only roughly. Of all this, only ε∞ counts as a value.", "Electrons, at the zone-boundary point k = (0, 1, 0): the conductivity mass is 1.3, and α uses ⟨√m⟩² = 1.4. Summed over the polar modes, α is 8.29, and with a mean phonon of 25 meV the length √(ħ/2mω) is 10.5 Å. The polaron is bound by 257 meV, and its mass is 59. The polaron's binding and mass are unsure, since so strongly coupled a carrier may well trap itself and hop, which a large polaron's model doesn't describe. None of these numbers for the electrons counts as a value, since they rest on that soft vibration.", "Holes, at Γ: the conductivity mass is 3.3, and α uses ⟨√m⟩² = 4.1. Summed over the polar modes, α is 14.26, and with a mean phonon of 25 meV the length √(ħ/2mω) is 6.1 Å. The polaron is bound by 618 meV, and its mass is 5000. With the band's anisotropy, the coupling is taken to add to the polaron's mass as α = 17.33 would in a round band. By direction and band, the masses run from about 2.3 to 25 or more, so one mass stands for them only roughly. The polaron's binding and mass are unsure, since so strongly coupled a carrier may well trap itself and hop, which a large polaron's model doesn't describe. None of these numbers for the holes counts as a value, since they rest on that soft vibration.", "The lowest vibration at Γ, at 16 cm⁻¹, is too near zero to tell whether the crystal would distort."]}, "run_times": {"this_property": ["r²SCAN DFPT Γ-point phonons, permittivity and Born charges with their ground state (30 atoms, 16 k-points, further k-points of its own for the field's response): 48 s on 16 vCPUs (AMD EPYC).", "r²SCAN single point with band energies, 2 runs (30 atoms, 16 k-points, bands at 56 k-points): 41 to 42 s each on 16 vCPUs (Intel Xeon).", "Together these used 35 vCPU-minutes."]}}